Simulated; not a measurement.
{"formula": "Ge8Se7S", "space_group": "P-1", "property": "spin–orbit splittings at the band edges", "method": {"name": "r²SCAN with spin–orbit coupling", "program": "dft", "known_error": "In our tests on 11 semiconductors with no atom heavier than tellurium, r²SCAN's split-off energies were typically 5% under the measured ones (in Carrier and Wei, arXiv:cond-mat/0403409), while its gaps are usually too narrow, and its spin splittings have had only one test against measurement (Sakano et al., arXiv:1205.3005)."}, "notes": ["The bands, and so the gap, were made self-consistent with spin–orbit coupling, with no atom moved.", "The crystal has an inversion, which with time reversal keeps every level twofold, so no band's spins are split."], "caution": "The crystal's structure or ground state is in some doubt; see the notes after the results.", "structure": {"cell": {"a": 8.805, "b": 8.805, "c": 11.539, "alpha": 73.81, "beta": 73.65, "gamma": 62.17}, "sites": [["Ge", "2i", 0.088, 0.2162, 0.1227], ["Ge", "2i", 0.0898, 0.4721, 0.6256], ["Ge", "2i", 0.1533, 0.0244, 0.8768], ["Ge", "2i", 0.1587, 0.7781, 0.3762], ["Ge", "2i", 0.3332, 0.7267, 0.6297], ["Ge", "2i", 0.3495, 0.4641, 0.1214], ["Ge", "2i", 0.4004, 0.2845, 0.8785], ["Ge", "2i", 0.409, 0.0274, 0.3754], ["Se", "2i", 0.0305, 0.5211, 0.1459], ["Se", "2i", 0.1023, 0.0964, 0.3512], ["Se", "2i", 0.1471, 0.1537, 0.6481], ["Se", "2i", 0.2808, 0.7701, 0.1469], ["Se", "2i", 0.358, 0.3437, 0.3496], ["Se", "2i", 0.3936, 0.4076, 0.6505], ["Se", "2i", 0.4698, 0.9778, 0.8529], ["S", "2i", 0.2156, 0.7361, 0.8467]], "relaxed_in": "r²SCAN+rVV10", "starting_structure": "an ordered model of a disordered alloy, made by putting other elements into a structure from the Materials Project or the Crystallography Open Database and relaxing it with the learned potential PET-OMat"}, "values": {"r²SCAN_gap_without_the_coupling_eV": 1.09, "r²SCAN_gap_with_the_coupling_eV": 1.08, "valence_top_at": "Γ", "conduction_bottom_at": "Γ", "valence_spin_splitting_meV": 0, "valence_spin_splitting_coefficient_α_eV_Å": 0, "conduction_spin_splitting_meV": 0, "conduction_spin_splitting_coefficient_α_eV_Å": 0}, "ground_state": {"method": "r²SCAN+rVV10", "program": "dft", "energy_above_hull_meV_per_atom": 30, "magnetic_order": "none"}, "notes_on_the_results": {"notes": ["Without the coupling, neither edge is a threefold level that lies clear of the other bands, so no split-off energy is given.", "The remaining notes are on the crystal's structure and ground state.", "At its size, the gap in r²SCAN+rVV10 is typically 20 to 40% too narrow, by our tests, and can be under half the real one."]}, "run_times": {"this_property": ["r²SCAN single point, 2 runs (32 atoms): 56 s (18 k-points) and 95 s (60 k-points) on 4 vCPUs (Intel Xeon).", "r²SCAN single point with band energies (32 atoms, 18 k-points, bands at 68 k-points): 4 s on one H100 GPU.", "r²SCAN single point with band energies (32 atoms, 18 k-points, bands at 52 k-points): 77 s on 4 vCPUs (Intel Xeon 6975P-C).", "r²SCAN+SOC single point with band energies (32 atoms, 18 k-points, with a search for the band edges over many further k-points): 70 s on 16 vCPUs (AMD EPYC).", "Together these used 34 vCPU-minutes and 4 s of an H100."]}}